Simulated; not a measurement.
{"formula": "MnRh4Ga3", "space_group": "Pmmm", "property": "optical response and colour of a metal", "method": {"name": "r²SCAN", "program": "dft", "known_error": "In our tests on 21 metals, its reflectance near 633 nm missed the measured one by 4 percentage points in the median, but by 19 to 28 in copper, TiN and AuAl₂, and in an earlier test by 38 in VN."}, "notes": ["The spectrum is that of independent particles, without local fields or spin–orbit coupling. The free electrons' damping isn't calculated, but taken as 0.1 eV. The transitions between bands are smeared by 0.1 eV, and their lifetimes, which would smooth peaks and dips, are left out.", "A reflectance is a flat surface's at normal incidence, and the colour is that of its mirror reflection in daylight. They and ε are means over polarisations. The film is free-standing and has that mean ε, and the sunlight is AM1.5G. The sphere is far smaller than the wavelength, and a value for a range is a mean over photon energy.", "These are the figures of the magnetic order that is given, and can change much with that order. The plasma energy and colour can be far off if the moments are false.", "The lowest plasmon is taken as the first energy at which ε₁ rises through zero with an ε₂ under 2, or under 5 if that zero is sharp. The strongest peak of energy loss can lie far higher. Over 8 eV ε₁ often grazes zero, so the plasmon can be many eV wide, and another zero could have counted. Its energy hasn't been tested against measurement.", "The remaining notes are on the crystal's structure and ground state.", "r²SCAN can give a metal moments that are too large, or that the real one lacks, and can choose the wrong order."], "values": {"unscreened_plasma_energy_of_free_electrons_eV": 3.84, "least_unscreened_plasma_energy_over_polarisations_eV": 3.58, "polarisation_of_plasmon_and_onset": "along a", "lowest_plasmon_eV": 18.89, "interband_onset_eV": null, "reflectance_percent": {"450 nm": 47, "550 nm": 47, "633 nm": 49, "650 nm": 49}, "permittivity_at_633_nm": {"ε1": 3.7, "ε2": 18}, "interband_ε2": {"0.5 eV": 33, "0.75 eV": 30, "1 eV": 29, "1.25 eV": 24, "1.5 eV": 21, "2 eV": 17, "3 eV": 14, "5 eV": 7.0}, "colour_CIELAB": {"L*": 75, "a*": 0, "b*": 0, "C*": 0}, "sunlight_absorbed_by_an_opaque_piece_percent": 48, "daylight_through_a_10_nm_film_percent": 26, "width_of_hyperbolic_range_eV": 0.0, "absorption_of_a_small_sphere_in_water_um2_per_um3": {"400 to 700 nm": 14, "700 to 1350 nm": 5.7}, "mean_interband_ε2_from_800_to_2500_nm": 27}, "structure": {"cell": {"a": 3.019, "b": 4.255, "c": 8.489}, "sites": [["Mn", "1a", 0, 0, 0], ["Rh", "1f", 0.5, 0.5, 0], ["Rh", "1h", 0.5, 0.5, 0.5], ["Rh", "2s", 0.5, 0, 0.2579], ["Ga", "1c", 0, 0, 0.5], ["Ga", "2r", 0, 0.5, 0.2442]], "relaxed_in": "r²SCAN", "starting_structure": "a calculated one from the Alexandria database"}, "ground_state": {"method": "r²SCAN", "program": "dft", "energy_above_hull_meV_per_atom": 21, "magnetic_order": "ferromagnetic"}, "notes_on_the_results": {"notes": ["The free electrons' plasma energy is 3.84 eV (4.1 along a, 3.9 along b and 3.6 along c). The plasmon is given for light polarised along a, where the crystal conducts best. That polarisation's ε₁ first rises through zero at 0.90 eV, but with an ε₂ of 27 that is too damped to count as a plasmon. The lowest zero that is sharp, or has little loss, is the plasmon at 18.89 eV.", "Up to 8 eV, the mean ε₂ of the transitions between bands has a local peak of 8.6 at 5.9 eV. For light polarised along a, the ε₂ of the transitions between bands is already over 1 at 0.3 eV, the lowest energy that is looked at, so no onset is given. A clear window, in which it stays under 1 just above the plasmon, is looked for only where the plasmon lies under 5 eV.", "At 633 nm, depending on the polarisation, it reflects 47% along a, 50% along b and 50% along c, a contrast of 3 points.", "Between 0.5 and 5 eV, a small sphere of it in water absorbs with its most prominent peak at 4.96 eV, where its cross-section for each volume is 56 μm² per μm³ and ε is 0.52 + 6.1i for the polarisation that absorbs most. The sphere's plasmon needs ε₁ near −3.5 and a small ε₂.", "From 7.17 eV to 8 eV, the highest that is looked at, ε₁ is negative for one polarisation and positive for another, and that is the widest of several such stretches. But to count as hyperbolic it has to be larger in size than ε₂ in both, and no such range is 0.05 eV wide. Within that stretch it comes nearest at 7.56 eV, where ε is 0.58 + 7.1i along a, −0.18 + 7.7i along b and −0.60 + 7.2i along c.", "The remaining notes are on the crystal's structure and ground state.", "The crystal lies 21 meV per atom above another structure of this formula, one built by analogy with a form of DyRh₄Ga₃, in space group R-3m."]}, "run_times": {"this_property": ["r²SCAN single point with independent-particle optics (8 atoms, 768 k-points, 384-point k-mesh for the optics, 125 bands, k·p interpolation between the k-points, spin-polarised): 56 s on 16 vCPUs (AMD EPYC)."]}}